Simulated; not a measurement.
{"formula": "Hg4MnTe5", "space_group": "I-4", "property": "refractive index and optical absorption", "method": {"name": "r²SCAN+rVV10 by independent particles, moved to HSE06's gap, without excitons, local fields, phonons or spin–orbit coupling", "program": "dft", "known_error": "In our test on PbTe, whose gap spin–orbit coupling nearly closes, this method falsely made it a solar cell of 28% efficiency."}, "notes": ["Spin–orbit coupling, which is left out, may change the gap and this spectrum.", "HSE06 can hold up moments and open a false gap in a compound that is really a metal, as many with one d electron or a mixed valence are.", "The onsets share the error of HSE06's gap. In our tests on eight chalcogenides of divalent manganese, HSE06 missed the measured gap by 0.3 eV on average, and was about 1 eV too narrow in the one oxide.", "The remaining notes are on the crystal's structure and ground state.", "The ground state's band edges weren't searched for again with spin–orbit coupling, so its gap with that may be too wide. The ground state's two gaps alone don't show whether spin–orbit coupling has inverted the bands.", "r²SCAN+rVV10 can choose the wrong magnetic order, or give one to a crystal that really has none."], "caution": "Some of these results are doubtful; see the notes after them.", "structure": {"cell": {"a": 10.235, "c": 6.471}, "sites": [["Hg", "8g", 0.0994, 0.2975, 0.5013], ["Mn", "2a", 0, 0, 0], ["Te", "2c", 0, 0.5, 0.25], ["Te", "8g", 0.0969, 0.8056, 0.7599]], "relaxed_in": "r²SCAN+rVV10", "starting_structure": "a calculated one, made by putting other elements into a structure from the Materials Project or the Crystallography Open Database and relaxing it with the learned potential PET-OMat"}, "values": {"refractive_index_at_long_wavelengths": 3.3, "electronic_permittivity": 10.9, "refractive_index_at_589_nm": 3.83, "birefringence_at_long_wavelengths": 0.005, "birefringence_at_589_nm": 0.004, "abbe_number": null, "onset_of_direct_absorption_at_1_per_μm_eV": 0.72, "onset_above_band_gap_eV": 0.03, "onset_of_direct_absorption_at_10_per_μm_eV": 1.84, "direct_absorption_at_589_nm_per_μm": 19, "efficiency_of_an_ideal_solar_cell_0.5_μm_thick_by_direct_absorption_percent": 22.4}, "ground_state": {"method": "r²SCAN+rVV10", "program": "dft", "energy_above_hull_meV_per_atom": 9, "magnetic_order": "antiferromagnetic"}, "notes_on_the_results": {"notes": ["Spin–orbit coupling takes much of r²SCAN+rVV10's gap, so this spectrum, which lacks it, may be far from the real one.", "Every transition is moved up by 0.43 eV, which makes the least direct gap 0.69 eV, as in HSE06. That is also its band gap.", "The transition across r²SCAN+rVV10's least direct gap is allowed: its Kane energy 2|p|²/m is 8.48 eV, as a mean over polarisations. That is summed over the 3 transitions within about 0.03 eV of the lowest.", "The polarisations' onsets lie close together: their spread, from where one reaches 1 per μm to where all do, is 0.01 eV.", "Up to 8 eV, the mean ε₂, smoothed by 0.1 eV, has peaks of 11 at 2.8 eV and 8.3 at 6.6 eV.", "Light of 589 nm lies above the direct gap, so the index there is the real part of a complex one, which we haven't tested and which can change fast with the wavelength. The mean index doesn't rise from 656 nm to 486, where it is 3.66 and 3.49, so it has no Abbe number.", "Sunlight (AM1.5G) offers 60.8 mA/cm² above the band gap of 0.69 eV, of which a film 500 nm thick on a mirror, with no reflection at its front, absorbs 58.4. With only the radiative loss of a perfect absorber with that gap, a film's efficiency would be 22.4%. That is as uncertain as the absorption near the edge.", "The shift exceeds the gap that it corrects, so the strength of the absorption near the edge is uncertain. Where that absorption is strong, the index is uncertain too, even at long wavelengths. In a magnet one shift for all transitions is crude, and those within an ion's own shell, which colour many such crystals, are missing.", "The remaining notes are on the crystal's structure and ground state.", "Calculated moments can open a gap as narrow as this crystal's in one that is really a metal, as r²SCAN's do in TaSe₂, though a real gap may also be wider."]}, "run_times": {"this_property": ["HSE06 single point with band energies, 3 runs (20 atoms, 12 k-points, spin-polarised): from 53 s (bands at 1 k-point) to 97 s (bands at 3 k-points) on 32 vCPUs (Intel Xeon), summing to 3.7 min.", "PBEsol+U single point, 2 runs (20 atoms, 4 k-points, spin-polarised): 17 to 20 s each on 4 vCPUs (Intel Xeon).", "PBEsol+U search for the lowest filling of the orbitals (20 atoms, 4 k-points, spin-polarised, light settings): 85 s on 4 vCPUs (Intel Xeon).", "r²SCAN+rVV10 single point with independent-particle optics (20 atoms, 128 k-points, 301 bands, k·p interpolation between the k-points, spin-polarised): 5.3 min on 16 vCPUs (Intel Xeon).", "r²SCAN+rVV10 single point with independent-particle optics (20 atoms, 128 k-points, 1 k-point for the optics, 37 empty bands, spin-polarised): 2.2 min on 16 vCPUs (Intel Xeon).", "Together these used 4.1 vCPU-hours."]}}